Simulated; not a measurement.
{"formula": "VRuSb", "space_group": "F-43m", "property": "quasiparticle band gap", "method": {"name": "G₀W₀ from r²SCAN, without phonons or spin–orbit coupling, but for the values that name the coupling", "program": "dft", "known_error": "In our tests on nine compounds of Fe, Co, Ni, Ru or Pt without moments, whose gaps are under 3 eV, G₀W₀ from r²SCAN missed the measured gap by 0.25 eV on average, and was usually too wide."}, "notes": ["For the gap with spin–orbit coupling, each band edge is moved as the coupling moves it in r²SCAN.", "The DFT code gives the quasiparticle levels, and our own scripts extrapolate them in plane waves and k-points and interpolate them onto a denser mesh of k-points."], "values": {"band_gap_eV": 0.43, "gap_type": "indirect", "valence_top_at": "L", "conduction_bottom_at": "X", "least_direct_gap_eV": 1.33, "least_direct_gap_at": "L", "numerical_error_eV": 0.15, "quasiparticle_weight_at_valence_top": 0.72, "quasiparticle_weight_at_conduction_bottom": 0.67, "gap_between_the_same_states_in_r²SCAN_eV": 0.45, "gap_between_the_same_states_with_bare_exchange_eV": 7.6, "band_gap_with_spin_orbit_eV": 0.41, "least_direct_gap_with_spin_orbit_eV": 1.23}, "structure": {"cell": {"a": 6.007}, "sites": [["V", "4a", 0, 0, 0], ["Ru", "4c", 0.25, 0.25, 0.25], ["Sb", "4b", 0.5, 0.5, 0.5]], "relaxed_in": "r²SCAN", "starting_structure": "a calculated one from the Materials Project"}, "ground_state": {"method": "r²SCAN", "program": "dft", "energy_above_hull_meV_per_atom": 14, "band_gap_eV": 0.45, "band_gap_with_spin_orbit_eV": 0.42, "magnetic_order": "none"}, "notes_on_the_results": {"notes": ["On 343 k-points, with the screening and the empty bands cut off at 100 eV, G₀W₀'s gap is an unconverged 0.51 eV. Extrapolating the mesh, from 128 and 343 points, changes that by −0.06 eV. Extrapolating the basis, by runs with harder PAW files and cutoffs of up to 600 eV on a coarser mesh, changes it by −0.03 eV. The numerical error is about ±0.15 eV, mostly from carrying the basis's effect from the coarser mesh to the edge states."]}, "run_times": {"this_property": ["G₀W₀@r²SCAN quasiparticle energies with their ground state, 6 runs (3 atoms): from 4 s (2×2×2 k-mesh, 145 bands, 100 eV screening cutoff) to 33 s (2×2×2 k-mesh, 1,834 bands, 600 eV screening cutoff) on 4 vCPUs (AMD EPYC), summing to 81 s.", "r²SCAN single point with band energies, 2 runs (3 atoms, 432 k-points): 3 s (bands at 1 k-point) and 5 s (bands at 25 k-points) on 4 vCPUs.", "r²SCAN+SOC single point with band energies (3 atoms, 7×7×7 k-mesh, with a search for the band edges over many further k-points): 6 s on 4 vCPUs (AMD EPYC 9R45).", "Together these used 6.3 vCPU-minutes."]}}